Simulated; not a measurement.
{"formula": "Hg2CdZnS4", "space_group": "I-42m", "property": "surface energy and band edges", "of": {"face": "(1 0 2)", "termination": "S, with Hg2CdZnS2 at 0.13 Å beneath it as cut"}, "method": {"name": "r²SCAN on a slab, with HSE06 for the band edges that are marked so", "program": "dft", "known_error": "In our tests on ten faces, ionisation energies were on average 0.4 eV off in HSE06 and 0.8 in r²SCAN, and up to 1.1 and 1.7 too low (MgO), and seven faces' affinities 0.3 and 0.4 eV off on average, and up to 0.9 and 1.2; the surface energy is untested."}, "notes": ["The cut breaks 4.2 Hg–S (2.56 Å), 2.1 Cd–S (2.55 Å) and 2.1 Zn–S (2.34 Å) bonds per nm², for the two new faces together.", "The slab is bare and stoichiometric. A learned potential (PET-OMat) chose its cut and starting positions, from which r²SCAN relaxed it, with its middle held. A reconstruction may have been missed.", "The values leave out spin–orbit coupling."], "caution": "The crystal's structure or ground state is in some doubt; see the notes after the results.", "structure": {"cell": {"a": 5.783, "c": 11.514}, "sites": [["Hg", "4d", 0, 0.5, 0.25], ["Cd", "2a", 0, 0, 0], ["Zn", "2b", 0, 0, 0.5], ["S", "8i", 0.2349, 0.2349, 0.3835]], "relaxed_in": "r²SCAN", "starting_structure": "a calculated one from the Alexandria database", "slab": {"atoms": 64, "thickness_A": 16.3, "surface_cell": {"a": 5.78, "b": 16.32, "gamma": 90.0}}}, "values": {"surface_energy_J_per_m2": 0.36, "ionisation_energy_eV": 5.93, "electron_affinity_eV": 5.17, "ionisation_energy_hse06_eV": 6.3, "electron_affinity_hse06_eV": 4.93, "gap_at_face_eV": 0.76, "tensile_surface_stress_averaged_over_directions_N_per_m": 0.1, "outer_atoms_move_out_from_slab_middle_A": {"S": 0.12}}, "ground_state": {"method": "r²SCAN", "program": "dft", "energy_above_hull_meV_per_atom": 24, "magnetic_order": "none"}, "notes_on_the_results": {"notes": ["The remaining notes are on the crystal's structure and ground state.", "Without spin–orbit coupling, a narrow gap in r²SCAN of a compound of Sb, Te, Hg or Tl can be too wide as well as too narrow."]}, "run_times": {"this_property": ["The learned potential PET-OMat, first guess at the structure, which DFT may not use (8 atoms): 13 s on 4 vCPUs (AMD EPYC).", "The learned potential PET-OMat, screening and relaxations of candidate slabs, 3 runs (at most 128 atoms): from 48 s (1 face) to 4.4 min (13 faces) on 16 vCPUs (AMD EPYC), summing to 6.1 min.", "r²SCAN relaxation in a fixed cell, 6 runs (cell with vacuum): from 20 s (24 atoms, 16 k-points, 4 steps) to 59 s (40 atoms, 16 k-points, 6 steps) on 16 vCPUs (AMD EPYC), summing to 3.9 min.", "r²SCAN single point, 8 runs: from 18 s (8 atoms, 150 k-points) to 49 s (24 atoms, 16 k-points, cell with vacuum) on 4 vCPUs (AMD EPYC), summing to 3.9 min.", "r²SCAN single point, 5 runs (cell with vacuum): from 20 s (32 atoms, 25 k-points) to 83 s (64 atoms, 10 k-points) on 16 vCPUs (AMD EPYC), summing to 3.2 min.", "r²SCAN single point with band energies, 3 runs (cell with vacuum): from 26 s (32 atoms, 25 k-points, bands at 28 k-points) to 2.6 min (64 atoms, 10 k-points, bands at 18 k-points) on 16 vCPUs (AMD EPYC), summing to 3.9 min.", "r²SCAN single point with band energies, 2 runs (8 atoms, bands at 1 k-point): 9 s (75 k-points) and 10 s (5×5×5 k-mesh) on 4 vCPUs (AMD EPYC).", "HSE06 single point (8 atoms, 75 k-points): 18 s on 16 vCPUs (AMD EPYC).", "HSE06 single point, 3 runs (cell with vacuum): from 4.6 min (24 atoms, 9 k-points) to 31 min (40 atoms, 3 k-points) on 16 vCPUs (AMD EPYC), summing to 44 min.", "Together these used 17 vCPU-hours.", "These runs were for 3 cuts of its faces together."]}}